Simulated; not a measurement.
{"material": "amorphous Hf₀.₈Y₀.₂O₁.₉ on Si", "family": "amorphous insulators on silicon, germanium and other cubic channels", "design": {"channel": "Si", "host": "Hf", "guest": "Y", "share": 0.2, "nitrogen": 0}, "what": "one cell of amorphous Hf₀.₈Y₀.₂O₁.₉", "formula": "Hf24Y6O57", "method": "Quenched from the melt with the learned potential PET-MAD, which also gave the vibrations, and relaxed with its cell in r²SCAN (our DFT code). The gap with vibrations is from one snapshot, so its difference from the gap at rest is noisy. A gap is at Γ. It passes over one filled level for every 20 anions, and up to as many empty ones that are spread over fewer than ten atoms. The optical permittivity is from r²SCAN in VASP.", "check_against_measurements": {"summary": "This method failed its check, against internal photoemission from one group on 12 channels and photoemission from seven groups on silicon. Between channels, a change in the insulator's conduction edge over the channel's valence edge was 0.68 eV off (root mean square), where 0.5 was allowed and predicting no change gives 0.70. A change of insulator was 0.69 eV off for electrons, against 0.64, and 0.87 for holes, against 0.92. Without silica, both were about twice as far off as predicting no change. Against internal photoemission, the conduction edges of insulators other than silica lay 0.5 eV too low on silicon, on average, and 0.5 eV too high on germanium. Barriers for holes were 0.7 eV too high on average, and Al₂O₃'s and HfO₂'s on silicon 0.9 to 2.3 eV too high. Nine of the alloy channels weren't compared, SiGe among them. The channel's gap, which the barrier for electrons subtracts, is unchecked, as are the density, the permittivity and the bonds.", "properties": {}}, "caveats": ["By our own rule, a cell is partly crystallised if its cations' strongest Bragg peak is over half a perfect crystal's. Glassy ones have 0.15 to 0.4 of it, and some lie between.", "The hybrid's gaps of these glasses can miss those of real films by about 2 eV either way. Silica's is 9.9 eV against a measured 8.9 (Afanas'ev and Stesmans, 2000)."], "quench_ps": 14.1, "partly_crystallised": true, "density_g_cm3": 8.104, "optical_permittivity_zz": 3.981, "gap_ev": {"r2scan": 4.704, "hse06": 5.76, "dielectric_dependent_pbe0": 6.522, "dielectric_dependent_pbe0_with_vibrations": 6.227}, "cations": {"Hf": {"anions_around": 6.292, "median_bond_angstrom": 2.095}, "Y": {"anions_around": 6.5, "median_bond_angstrom": 2.3}}, "largest_force_left_ev_angstrom": 0.053, "structure_from_learned_potential": {"lattice_angstrom": [[10.538, 0.0, 0.0], [0.0, 10.538, 0.0], [0.0, 0.0, 10.538]], "sites_fractional": [["O", 0.7558, 0.3737, 0.184], ["O", 0.0488, 0.4957, 0.9452], ["O", 0.717, 0.4531, 0.4412], ["Hf", 0.8366, 0.5102, 0.2972], ["O", 0.9309, 0.3089, 0.3587], ["Hf", 0.3515, 0.6052, 0.6776], ["O", 0.2658, 0.9296, 0.9261], ["O", 0.2261, 0.9656, 0.6459], ["O", 0.7691, 0.265, 0.8142], ["Hf", 0.2121, 0.1389, 0.7447], ["O", 0.4591, 0.723, 0.5558], ["O", 0.4895, 0.8945, 0.0418], ["O", 0.918, 0.3313, 0.6152], ["Hf", 0.8791, 0.1926, 0.1984], ["O", 0.6743, 0.599, 0.2456], ["Hf", 0.9165, 0.1468, 0.7556], ["O", 0.8906, 0.6765, 0.3912], ["O", 0.0824, 0.4907, 0.4964], ["Hf", 0.3095, 0.1218, 0.3238], ["Hf", 0.272, 0.4705, 0.2577], ["O", 0.4592, 0.2157, 0.4123], ["O", 0.6116, 0.273, 0.6187], ["O", 0.4678, 0.4262, 0.2694], ["O", 0.8901, 0.0034, 0.1393], ["O", 0.511, 0.6161, 0.0071], ["Y", 0.7843, 0.8235, 0.7268], ["O", 0.0568, 0.8152, 0.1883], ["Hf", 0.5759, 0.2723, 0.2392], ["O", 0.4194, 0.1151, 0.6814], ["O", 0.06, 0.276, 0.8181], ["O", 0.0903, 0.5203, 0.2176], ["Hf", 0.7003, 0.6542, 0.0553], ["O", 0.3414, 0.6342, 0.3238], ["Hf", 0.1091, 0.3128, 0.001], ["O", 0.0626, 0.0301, 0.8372], ["O", 0.1208, 0.8029, 0.4465], ["O", 0.5998, 0.9321, 0.6597], ["O", 0.5424, 0.3465, 0.036], ["Y", 0.0856, 0.9799, 0.0542], ["O", 0.1711, 0.6707, 0.6688], ["O", 0.7893, 0.0131, 0.83], ["Y", 0.2527, 0.8122, 0.2868], ["Hf", 0.4172, 0.9085, 0.6012], ["Y", 0.6972, 0.9693, 0.0189], ["O", 0.2372, 0.2805, 0.6171], ["O", 0.7023, 0.1629, 0.1033], ["O", 0.1317, 0.1011, 0.3943], ["Hf", 0.045, 0.9698, 0.5018], ["Hf", 0.8788, 0.8285, 0.258], ["O", 0.7919, 0.108, 0.6099], ["Hf", 0.4267, 0.3033, 0.5819], ["Hf", 0.7241, 0.3256, 0.9881], ["Hf", 0.0682, 0.6417, 0.0666], ["O", 0.549, 0.0976, 0.9065], ["O", 0.0799, 0.18, 0.1365], ["Hf", 0.3918, 0.0611, 0.0141], ["O", 0.8916, 0.9489, 0.4013], ["Hf", 0.7689, 0.2744, 0.5034], ["Hf", 0.3795, 0.76, 0.9616], ["O", 0.0469, 0.7812, 0.9273], ["Y", 0.9112, 0.4607, 0.7888], ["Hf", 0.0186, 0.6595, 0.5402], ["Hf", 0.6253, 0.1105, 0.7303], ["Hf", 0.1458, 0.8395, 0.7782], ["O", 0.7189, 0.7776, 0.9106], ["O", 0.9861, 0.8567, 0.6571], ["O", 0.7195, 0.185, 0.3426], ["Hf", 0.4152, 0.4555, 0.9481], ["O", 0.8838, 0.6382, 0.1339], ["Y", 0.5312, 0.5823, 0.3956], ["O", 0.7573, 0.5069, 0.9337], ["O", 0.2667, 0.9957, 0.173], ["O", 0.2725, 0.4098, 0.0698], ["O", 0.8822, 0.6296, 0.6744], ["Hf", 0.0832, 0.2995, 0.4877], ["O", 0.3668, 0.7947, 0.7619], ["O", 0.9122, 0.287, 0.0266], ["O", 0.2301, 0.313, 0.3525], ["O", 0.4004, 0.4828, 0.5306], ["O", 0.3065, 0.5981, 0.8707], ["O", 0.4295, 0.4233, 0.7618], ["O", 0.7156, 0.8235, 0.1642], ["O", 0.0487, 0.1326, 0.6134], ["O", 0.3654, 0.9574, 0.4185], ["O", 0.2691, 0.1932, 0.9258], ["O", 0.2556, 0.709, 0.0927], ["O", 0.4369, 0.1585, 0.1733]]}, "structure_after_r2scan": {"lattice_angstrom": [[10.635, 0.22, 0.225], [0.22, 10.552, -0.106], [0.225, -0.106, 10.471]], "sites_fractional": [["O", 0.8402, 0.3646, 0.1674], ["O", 0.0578, 0.497, 0.9607], ["O", 0.7383, 0.4652, 0.4406], ["Hf", 0.8494, 0.5188, 0.2852], ["O", 0.9373, 0.2704, 0.3883], ["Hf", 0.3503, 0.6358, 0.661], ["O", 0.2558, 0.9006, 0.9344], ["O", 0.2419, 0.9586, 0.6686], ["O", 0.724, 0.248, 0.8229], ["Hf", 0.2218, 0.1462, 0.7427], ["O", 0.455, 0.7358, 0.5268], ["O", 0.4775, 0.8698, 0.0488], ["O", 0.9077, 0.3338, 0.6452], ["Hf", 0.8685, 0.166, 0.2262], ["O", 0.6753, 0.576, 0.2311], ["Hf", 0.9059, 0.1568, 0.7669], ["O", 0.8833, 0.6951, 0.3911], ["O", 0.0711, 0.4947, 0.5178], ["Hf", 0.3058, 0.1231, 0.3351], ["Hf", 0.258, 0.475, 0.2537], ["O", 0.4533, 0.2198, 0.4074], ["O", 0.6163, 0.2494, 0.6054], ["O", 0.4526, 0.4275, 0.2714], ["O", 0.88, 0.9886, 0.1144], ["O", 0.5179, 0.6041, 0.9983], ["Y", 0.7729, 0.8277, 0.7251], ["O", 0.0586, 0.8203, 0.1872], ["Hf", 0.5579, 0.2648, 0.2366], ["O", 0.4222, 0.1088, 0.6817], ["O", 0.1287, 0.313, 0.8002], ["O", 0.0707, 0.5291, 0.2329], ["Hf", 0.694, 0.6572, 0.051], ["O", 0.3131, 0.6274, 0.3502], ["Hf", 0.112, 0.3102, 0.9912], ["O", 0.0532, 0.0405, 0.8441], ["O", 0.0914, 0.8325, 0.4435], ["O", 0.6092, 0.9378, 0.6484], ["O", 0.5625, 0.3549, 0.0506], ["Y", 0.082, 0.987, 0.0542], ["O", 0.1696, 0.6959, 0.6605], ["O", 0.7801, 0.0149, 0.8258], ["Y", 0.2427, 0.8171, 0.2981], ["Hf", 0.4259, 0.9177, 0.5999], ["Y", 0.6886, 0.9697, 0.0231], ["O", 0.254, 0.2593, 0.5855], ["O", 0.7121, 0.1709, 0.1093], ["O", 0.13, 0.1003, 0.406], ["Hf", 0.9997, 0.004, 0.5013], ["Hf", 0.8717, 0.8356, 0.2475], ["O", 0.8294, 0.1036, 0.5931], ["Hf", 0.4357, 0.2998, 0.592], ["Hf", 0.7482, 0.3319, 0.9939], ["Hf", 0.07, 0.6499, 0.0718], ["O", 0.5327, 0.0758, 0.9168], ["O", 0.0391, 0.1867, 0.1246], ["Hf", 0.3774, 0.0355, 0.0238], ["O", 0.8847, 0.0003, 0.3544], ["Hf", 0.7759, 0.2886, 0.5102], ["Hf", 0.3804, 0.7415, 0.9546], ["O", 0.0416, 0.774, 0.9258], ["Y", 0.9453, 0.479, 0.7908], ["Hf", 0.0133, 0.6762, 0.5349], ["Hf", 0.6139, 0.1122, 0.746], ["Hf", 0.1172, 0.8587, 0.7759], ["O", 0.7146, 0.7842, 0.9136], ["O", 0.9705, 0.8748, 0.6539], ["O", 0.7062, 0.2152, 0.3457], ["Hf", 0.4245, 0.4347, 0.9475], ["O", 0.881, 0.6561, 0.1329], ["Y", 0.5261, 0.5786, 0.3879], ["O", 0.7747, 0.5115, 0.9363], ["O", 0.2529, 0.0007, 0.1832], ["O", 0.2751, 0.3974, 0.066], ["O", 0.8885, 0.6453, 0.6772], ["Hf", 0.0857, 0.3019, 0.5006], ["O", 0.4113, 0.7868, 0.7602], ["O", 0.928, 0.2836, 0.9204], ["O", 0.2149, 0.3176, 0.3433], ["O", 0.4373, 0.4863, 0.5638], ["O", 0.3363, 0.5762, 0.8432], ["O", 0.4374, 0.333, 0.7913], ["O", 0.7022, 0.8248, 0.1745], ["O", 0.0583, 0.1419, 0.6311], ["O", 0.3645, 0.9612, 0.4204], ["O", 0.2489, 0.1576, 0.9431], ["O", 0.2598, 0.6773, 0.0976], ["O", 0.437, 0.1426, 0.1737]]}, "run_times": ["r²SCAN and HSE06 on the channel's crystal in our DFT code (8 atoms): 26 s on 16 vCPUs (Intel Xeon).", "melt, quench and vibrations of the glass with PET-MAD, 6 runs (87 atoms): 1,227 to 1,283 s each on 4 vCPUs (AMD EPYC).", "r²SCAN relaxation of the glass in our DFT code, 6 runs (87 atoms): 89 to 566 s each on 16 vCPUs (AMD EPYC, Intel Xeon).", "levels of the glass in our DFT code, once with HSE06 and twice with dielectric-dependent PBE0, 6 runs (87 atoms): 328 to 394 s each on 16 vCPUs (AMD EPYC).", "melt and quench of the insulator on the channel with PET-MAD, 10 runs (220 atoms): 1,067 to 1,409 s each on 16 vCPUs (AMD EPYC).", "r²SCAN relaxation of the stack in our DFT code, 10 runs (220 atoms): 139 to 474 s each on 16 vCPUs (AMD EPYC, Intel Xeon)."]}